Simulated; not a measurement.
{"formula": "Pd2Au3Bi4", "space_group": "C2/m", "property": "Mössbauer parameters", "of": {"nucleus": "197Au"}, "method": {"name": "r²SCAN", "program": "dft", "known_error": "Those of linear gold(I) were 11 to 38% too small, and those of square-planar gold(III) up to 1.9 mm/s off, most of all where the measured one is near zero."}, "notes": ["Spin–orbit coupling is left out, which can move the gradients at and beside Au and Bi. In our tests it moved some heavy elements' by next to nothing, and Bi's in Bi₂Se₃ by over half."], "values": {"sites": {"Au1": {"isomer_shift_mm_per_s": null, "quadrupole_splitting_mm_per_s": 2.0, "Vzz_1e21_V_per_m2": 18.8, "asymmetry": 0.11, "Vzz_axis": "at 83° to its shortest bond (to Pd)"}, "Au2": {"isomer_shift_mm_per_s": null, "quadrupole_splitting_mm_per_s": 0.97, "Vzz_1e21_V_per_m2": 8.53, "asymmetry": 0.67, "Vzz_axis": "at 89° to its shortest bond (to Pd)"}}}, "structure": {"cell": {"a": 15.526, "b": 4.286, "c": 6.703, "beta": 110.58}, "sites": [["Pd", "4i", 0.3902, 0, 0.0449], ["Au", "2a", 0, 0, 0], ["Au", "4i", 0.0926, 0, 0.6688], ["Bi", "4i", 0.227, 0, 0.1672], ["Bi", "4i", 0.421, 0, 0.6374]], "relaxed_in": "r²SCAN", "starting_structure": "a calculated one from the Alexandria database"}, "ground_state": {"method": "r²SCAN", "program": "dft", "energy_above_hull_meV_per_atom": 90, "magnetic_order": "none"}, "notes_on_the_results": {"notes": ["The parameters are for atoms at rest. Velocities are for the γ ray of 77.3 keV. The splitting has the sign of eQVzz, for the ground level's tabulated quadrupole moment Q of +547 mb (Stone, IAEA, INDC(NDS)-0833, 2021). A site's number counts its element's sites in the structure's order.", "At Au1 the isomer shift comes out as +1.33 mm/s.", "At Au2 the isomer shift comes out as +1.57 mm/s.", "By Löwdin's projections in the DFT code, Au1's d orbitals hold 9.74 electrons, and dxy + dx²−y² − (dxz + dyz)/2 − dz² is −0.02, with z along the axis of Vzz; Au2's d orbitals hold 9.73 electrons, and dxy + dx²−y² − (dxz + dyz)/2 − dz² is −0.06, with z along the axis of Vzz. These counts move charge from anions to cations, so they compare only between sites with like neighbours, and to about 0.03 electron. A positive imbalance makes Vzz more positive, but uneven p orbitals, which aren't counted, often outweigh it.", "The isomer shift is against a source in Pt, from the density at the nucleus by a straight line that is fitted to the measured shifts of 12 sites. It misses those by nearly a fifth of their range, so the shift isn't given as a value."]}, "run_times": {"this_property": ["r²SCAN single point with electric field gradients (9 atoms, 1,920 k-points): 3.4 min on 16 vCPUs (Intel Xeon).", "r²SCAN single point with electric field gradients on a coarser k-mesh as a check (9 atoms, 1,024 k-points): 71 s on 16 vCPUs (Intel Xeon).", "r²SCAN single point (9 atoms, 450 k-points): 17 s on 16 vCPUs (AMD EPYC).", "Together these used 78 vCPU-minutes."]}}